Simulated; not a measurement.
{"formula": "C10H10Li2O8S2", "space_group": "P2_1/c", "property": "relaxed structure and formation energy", "method": {"name": "r²SCAN+rVV10", "program": "dft", "known_error": "On molecular and organic crystals with hydrogen in our tests, none with a Hubbard U, it put 14 formation energies 0.1 eV per atom below their measured enthalpies, and made volumes 5% too small, on average. Its competing phases and elements may have used any of our builds. Put on one zero, their energies agreed within 0.13 meV per atom in nine of ten, but about one magnetic run in fifty ended in another state."}, "notes": ["The hull is built from a list of measured and predicted phases of these elements, in the same method. Most of those were relaxed by a learned potential and then loosely by DFT, which in a few left the potential's cell as it was.", "The formation energy leaves out zero-point energy, which matters with so much hydrogen.", "An organic compound can lie far above the hull and still keep, since its bonds change only over high barriers.", "The groups are judged by their atoms' distances, and leave out bonds to metals.", "A label such as H1 counts that element's sites, in the structure's order.", "The formation energy is relative to bcc Li, H₂ molecules, graphite, O₂ molecules and orthorhombic S₈.", "Our list of phases has no other structure of this formula, so none was compared.", "The gap in r²SCAN+rVV10 is typically 20 to 30% too narrow, by our tests."], "structure": {"cell": {"a": 10.733, "b": 7.766, "c": 7.928, "beta": 102.41}, "sites": [["Li", "4e", 0.0882, 0.1491, 0.2518], ["H", "4e", 0.1174, 0.6072, 0.9415], ["H", "4e", 0.1331, 0.046, 0.5718], ["H", "4e", 0.2781, 0.6681, 0.8163], ["H", "4e", 0.3204, 0.2477, 0.0391], ["H", "4e", 0.4992, 0.5667, 0.8413], ["C", "4e", 0.3343, 0.5852, 0.4265], ["C", "4e", 0.3566, 0.7471, 0.3697], ["C", "4e", 0.4162, 0.1993, 0.0498], ["C", "4e", 0.436, 0.0301, 0.9945], ["C", "4e", 0.4825, 0.6959, 0.883], ["O", "4e", 0.0947, 0.6717, 0.3523], ["O", "4e", 0.1347, 0.0155, 0.4534], ["O", "4e", 0.148, 0.1206, 0.7907], ["O", "4e", 0.1653, 0.031, 0.0886], ["S", "4e", 0.1742, 0.5218, 0.4156]], "relaxed_in": "r²SCAN+rVV10", "before_relaxation": {"source": "a measured one from the Crystallography Open Database", "space_group": "P2_1/c", "cell": {"a": 10.89, "b": 7.884, "c": 8.062, "beta": 104.23}, "sites": [["Li", "4e", 0.0907, 0.1449, 0.2488], ["H", "4e", 0.109, 0.591, 0.95], ["H", "4e", 0.142, 0.043, 0.548], ["H", "4e", 0.2811, 0.6935, 0.8231], ["H", "4e", 0.342, 0.2411, 0.0454], ["H", "4e", 0.4856, 0.5936, 0.8412], ["C", "4e", 0.333, 0.5785, 0.4277], ["C", "4e", 0.3507, 0.738, 0.3695], ["C", "4e", 0.4229, 0.1987, 0.0532], ["C", "4e", 0.4378, 0.0316, 0.9958], ["C", "4e", 0.4741, 0.7021, 0.8801], ["O", "4e", 0.0947, 0.658, 0.3583], ["O", "4e", 0.1339, 0.0119, 0.4516], ["O", "4e", 0.1487, 0.1259, 0.7938], ["O", "4e", 0.1726, 0.0419, 0.0882], ["S", "4e", 0.1757, 0.512, 0.4179]]}}, "values": {"formation_energy_eV_per_atom": -0.734, "energy_above_hull_meV_per_atom": 151, "cohesive_energy_eV_per_atom": 4.88, "band_gap_eV": 3.13, "gap_is_direct": true, "least_direct_gap_eV": 3.13, "density_g_per_cm3": 1.73, "volume_Å3_per_atom": 10.08, "magnetic_order": "none", "covalent_groups_of_non_metals_per_formula_unit": {"H2O": 2, "C10H6O6S2": 1}, "dimensions_of_bonding": 3, "is_polar": false, "nearest_neighbours_Å": {"H–O": 0.97, "H–C": 1.08, "C–C": 1.37, "O–S": 1.45, "Li–O": 1.88}, "neighbours": {"Li": "4 O at 1.88 to 1.97 Å [LiO₄ tetrahedron, angles 104 to 118°]", "H1 and H2": "1 O at 0.97 Å, facing 1 O at 1.80 to 1.85 Å (O–H···O 162 to 172°)", "H3, H4 and H5": "1 C at 1.08 Å", "C1": "2 C at 1.37 and 1.43 Å (122° apart) and 1 S at 1.77 Å", "C2, C3 and C5": "1 H at 1.08 Å and 2 C at 1.37 to 1.42 Å (C–C–C 120 to 121°)", "C4": "3 C (1 at 1.42, 1 at 1.43 and 1 at 1.44 Å)", "O1, O3 and O4": "1 S at 1.45 to 1.47 Å and 1 Li at 1.90 to 1.97 Å", "O2": "2 H at 0.97 Å (107° apart) and 1 Li at 1.88 Å", "S": "3 O (1 at 1.45 and 2 at 1.47 Å) and 1 C at 1.77 Å"}, "lowest_mixture_of_other_formulas": [{"formula": "H2O", "space_group": "R-3", "share_of_atoms": 0.469, "formation_energy_eV_per_atom": -1.067, "structure_is_from": "the Materials Project"}, {"formula": "C", "share_of_atoms": 0.281}, {"formula": "Li2CO3", "space_group": "C2/c", "share_of_atoms": 0.188, "formation_energy_eV_per_atom": -2.05, "structure_is_from": "the Materials Project"}, {"formula": "S", "share_of_atoms": 0.062}], "energy_above_that_mixture_meV_per_atom": 151}, "measured": ["Measured at an unlisted temperature: a = 10.890 Å, b = 7.884 Å, c = 8.062 Å and β = 104.23° (Cai et al., Acta Crystallographica B, 2001; COD 2103687). The relaxed volume is 3.8% smaller. In the measured cell, the relaxed fractional coordinates put every atom but H within 0.12 Å of its measured place, and every H within 0.26 Å. A measured place of H is often rough, above all where it was found with X-rays, which hardly see H and put it too near the atom that it is bonded to."], "notes_on_the_results": {"notes": ["DFT reaches this structure both by itself and after a learned potential has taken the relaxation's first steps. No distortion of lower symmetry was looked for, except any that an order of spins or orbitals brings, so the crystal may be unstable against one.", "Through its 4 O, Li shares corners with 3 S. Through its 3 O, S shares corners with 3 Li. That count leaves out C.", "No moments survive from a start with parallel spins.", "The band gap is direct, at the zone-boundary point k = (0.5, 0, 0). Here k is in the reciprocal axes of the conventional cell."]}, "run_times": {"relaxation_and_ground_state": ["The learned potential PET-MAD, first guess at the structure, which DFT may not use (64 atoms): 17 s on 4 vCPUs (Intel Xeon).", "r²SCAN+rVV10 single point, 3 runs (64 atoms): from 15 s (18 k-points, spin-polarised) to 21 s (60 k-points) on 16 vCPUs (AMD EPYC), summing to 57 s.", "r²SCAN+rVV10 relaxation, 3 runs (64 atoms): from 25 s (12 k-points, 8 steps) to 31 s (18 k-points, 10 steps) on 16 vCPUs (AMD EPYC), summing to 82 s.", "r²SCAN+rVV10 single point with band energies, 3 runs (64 atoms, 18 k-points): from 11 s (bands at 11 k-points) to 32 s (bands at 68 k-points) on 16 vCPUs (AMD EPYC), summing to 62 s.", "Together these used 55 vCPU-minutes."]}}